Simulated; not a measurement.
{"formula": "La5In4Sn", "space_group": "P4/mmm", "property": "orbital make-up of the electronic states", "method": {"name": "r²SCAN, with Löwdin's projections of the states", "program": "our DFT code", "known_error": "In our tests on 61 crystals, our DFT code and VASP agreed within 0.05 eV on a centre and 1 point on a share nine times in ten, but another choice of orbitals often changes a share by 10 to 60% of itself, and typically moves a centre by 0.1 eV, or by 0.3 for an early metal's d and 0.7 for a metal's p."}, "notes": ["Our DFT code projects the states on free atoms' orbitals, made orthogonal by Löwdin's method, and our own script averages over energy, so counts and shares are approximate.", "A shell's centre is the mean energy of the middle 80% of its filled states, over all its element's atoms, and its marks are the means around their 10% and 90% points. Its count includes its share of the bonds, so a formally empty shell has one too.", "Energies are from the Fermi level, and states are counted down to −12 eV, or −17 for La 5d, In 5s, In 5p, Sn 5s and Sn 5p. A shell may have gaps between its marks, so its centre is a mean and needn't be a level. Weight in a distant band can pull a mark far out, and the centre too.", "Densities of states are of both spins, and are converged to about 5%, except beside narrow peaks and in dips. Those at the Fermi level are averaged over about 0.1 eV, so beside a steep edge they take in its tail.", "The rest of the states lies in shells that aren't named, such as most elements' outer s, or in no orbital, as between the atoms. Most metals' empty p shells aren't projected on, so their neighbours' counts and shares take in part of that weight.", "The d shell of La is wide enough to take in part of the neighbours' states, so its weight in the filled states and at the Fermi level can be too high.", "The f shell of La is empty in the free atom, so its count is mixed in from other states, and its weight in the filled states and at the Fermi level depends much on the projection.", "These states are calculated without spin–orbit coupling, which would split In 5p and Sn 5p."], "values": {"filled_shells": {"La 5d": {"electrons_per_atom": 2.2, "centre_eV": -1.78, "lower_mark_eV": -5.5, "upper_mark_eV": -0.2}, "La 4f": {"electrons_per_atom": 0.1, "centre_eV": -1.01, "lower_mark_eV": -3.3, "upper_mark_eV": -0.1}, "In 5s": {"electrons_per_atom": 1.2, "centre_eV": -5.35, "lower_mark_eV": -6.2, "upper_mark_eV": -3.5}, "In 5p": {"electrons_per_atom": 1.9, "centre_eV": -1.47, "lower_mark_eV": -3.6, "upper_mark_eV": -0.4}, "Sn 5s": {"electrons_per_atom": 1.3, "centre_eV": -7.08, "lower_mark_eV": -7.7, "upper_mark_eV": -5.2}, "Sn 5p": {"electrons_per_atom": 2.7, "centre_eV": -1.73, "lower_mark_eV": -3.1, "upper_mark_eV": -0.3}}, "states_at_the_fermi_level_per_eV_per_atom": 0.68, "mean_states_per_eV_per_atom_in_ranges_from_the_fermi_level": {"−1.5 to 0 eV": 0.77, "−0.3 to 0 eV": 0.76, "0 to 0.3 eV": 0.52, "0 to 1.5 eV": 1.15}, "shares_at_the_fermi_level_percent": {"La 5d": 57, "In 5p": 16, "Sn 5p": 13, "La 4f": 7, "In 5s": 3, "Sn 5s": 1, "the rest": 4}, "states_at_the_fermi_level_per_eV_per_atom_of_its_element": {"La 5d": 0.78, "La 4f": 0.1, "In 5s": 0.047, "In 5p": 0.27, "Sn 5s": 0.053, "Sn 5p": 0.9}}, "structure": {"cell": {"a": 4.062, "c": 18.771}, "sites": [["La", "1a", 0, 0, 0], ["La", "2g", 0, 0, 0.2029], ["La", "2g", 0, 0, 0.4072], ["In", "2h", 0.5, 0.5, 0.1015], ["In", "2h", 0.5, 0.5, 0.3021], ["Sn", "1d", 0.5, 0.5, 0.5]], "relaxed_in": "r²SCAN", "starting_structure": "a calculated one from the Alexandria database"}, "ground_state": {"method": "r²SCAN", "program": "our DFT code", "energy_above_hull_meV_per_atom": 63, "magnetic_order": "none"}, "notes_on_the_results": {"notes": ["Within 1.5 eV of the Fermi level the density of states, per eV and atom and averaged over about 0.1 eV, is highest (1.62) at +0.85 eV. Within 1.5 eV of the Fermi level it is lowest (0.43) at +0.25 eV."]}, "run_times": {"this_property": ["Our DFT code, r²SCAN single point with density of states (10 atoms, 243 k-points, 1,024-point k-mesh for the density of states): 27 s on 16 vCPUs (AMD EPYC)."]}}